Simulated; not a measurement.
{"formula": "Sc2Se3", "space_group": "C2/m", "property": "relaxed structure and formation energy", "method": {"name": "r²SCAN", "program": "dft", "known_error": "On compounds other than oxides and halides in our tests, it missed measured formation enthalpies by 0.06 eV per atom and volumes by 1.6% on average. Its competing phases and elements may have used one too. Put on one zero, their energies agreed within 0.13 meV per atom in nine of ten, but about one magnetic run in fifty ended in another state."}, "notes": ["A learned potential took the relaxation's first steps, and DFT finished it. No distortion of lower symmetry was looked for, except any that an order of spins or orbitals brings, so the crystal may be unstable against one.", "The hull is built from a list of measured and predicted phases of these elements, in the same method. Most of those were relaxed by a learned potential and then loosely by DFT, which in a few left the potential's cell as it was.", "In our tests the cohesive energies of 22 transition metals missed by 0.4 eV per atom on average, and a compound carries its elements' errors in proportion.", "A label such as Sc1 counts that element's sites, in the structure's order.", "The formation energy is relative to hcp Sc (ferromagnetic in r²SCAN, unlike the real metal; the moments lower that metal by about 40 meV per Sc atom) and trigonal Se."], "structure": {"cell": {"a": 6.67, "b": 11.542, "c": 6.666, "beta": 109.55}, "sites": [["Sc", "2a", 0, 0, 0], ["Sc", "2d", 0, 0.5, 0.5], ["Sc", "4g", 0, 0.3339, 0], ["Se", "4i", 0.2565, 0, 0.7514], ["Se", "8j", 0.2487, 0.3362, 0.7553]], "relaxed_in": "r²SCAN", "before_relaxation": {"source": "a calculated one from the Alexandria database", "space_group": "C2/m", "cell": {"a": 6.681, "b": 11.567, "c": 6.692, "beta": 109.52}, "sites": [["Sc", "2a", 0, 0, 0], ["Sc", "2d", 0, 0.5, 0.5], ["Sc", "4g", 0, 0.3342, 0], ["Se", "4i", 0.2549, 0, 0.7503], ["Se", "8j", 0.2488, 0.3358, 0.7543]]}}, "values": {"formation_energy_eV_per_atom": -1.968, "energy_above_hull_meV_per_atom": 0, "cohesive_energy_eV_per_atom": 5.1, "band_gap_eV": 0.93, "gap_is_direct": false, "least_direct_gap_eV": 1.64, "density_g_per_cm3": 4.49, "volume_Å3_per_atom": 24.18, "magnetic_order": "none", "dimensions_of_bonding": 3, "is_polar": false, "nearest_neighbours_Å": {"Sc–Se": 2.69}, "neighbours": {"Sc1": "6 Se (4 at 2.69 and 2 at 2.75 Å) [ScSe₆ octahedron]", "Sc2": "6 Se (2 at 2.70 and 4 at 2.71 Å) [ScSe₆ octahedron]", "Sc3": "6 Se (4 at 2.69 and 2 at 2.74 Å) [ScSe₆ octahedron]", "Se1": "4 Sc (2 at 2.69, 1 at 2.70 and 1 at 2.75 Å)", "Se2": "4 Sc (2 at 2.69, 1 at 2.71 and 1 at 2.74 Å)"}, "shortest_distances_of_other_pairs_Å": {"Sc–Sc": 3.83}, "lowest_mixture_of_other_formulas": [{"formula": "Sc5Se8", "space_group": "C2/m", "share_of_atoms": 0.65, "formation_energy_eV_per_atom": -1.818, "structure_is_from": "Alexandria"}, {"formula": "Sc3Se4", "space_group": "C2/m", "share_of_atoms": 0.35, "formation_energy_eV_per_atom": -1.966, "structure_is_by_analogy": true}], "energy_above_that_mixture_meV_per_atom": -98}, "measured": ["Measured on Sc2Se3 (Fddd): band gap 2.13 eV.", "Measured on Sc2Se3 (Fddd): cohesive energy 4.91 eV per atom (heats of formation).", "Measured on Sc2Se3 (Sc2S3 type, orthorhombic, Fddd): density 4.55 g/cm³ (298 K)."], "notes_on_the_results": {"notes": ["Through their 6 Se, Sc1 and Sc3 each share edges with 8 Sc, and corners with 2 Sc (Sc–Se–Sc 178 to 179°). Through its 6 Se, Sc2 shares edges with 6 Sc, and corners with 6 Sc (Sc–Se–Sc 178 to 179°).", "Another structure of this formula, one from the Materials Project in space group Fddd, lies 2 meV per atom below the crystal, which counts as a tie, and has nearly the same volume.", "The relaxed crystal is itself among the listed phases, one built by analogy with a form of Sc₂S₃.", "No moments survive from a start with parallel spins.", "The band gap is indirect, from Γ to the zone-boundary point k = (0, 1, 0). The least direct gap lies at the zone-boundary point k = (0, 1, 0). Here k is in the reciprocal axes of the conventional cell.", "At its size, the gap in r²SCAN is typically 20 to 40% too narrow, by our tests, and can be under half the real one."]}, "run_times": {"relaxation_and_ground_state": ["The learned potential PET-MAD, first guess at the structure, which DFT may not use (10 atoms): 13 s on 4 vCPUs (AMD EPYC).", "r²SCAN single point, 3 runs (10 atoms): from 13 s (180 k-points) to 17 s (192 k-points) on 4 vCPUs (AMD EPYC), summing to 45 s.", "r²SCAN relaxation (10 atoms, 84 k-points, 5 steps): 8 s on 16 vCPUs (AMD EPYC).", "r²SCAN single point with band energies (10 atoms, 96 k-points, bands at 150 k-points): 10 s on 16 vCPUs (AMD EPYC).", "r²SCAN single point with band energies (10 atoms, 96 k-points, bands at 10 k-points): 12 s on 4 vCPUs (AMD EPYC).", "Together these used 9.5 vCPU-minutes."]}}